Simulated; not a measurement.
{"formula": "Ca5Ge3O11", "space_group": "P-1", "property": "point defect", "of": {"defect": "Cl on O's site", "site": ["O", "2i", 0.2924, 0.9941, 0.1025]}, "method": {"name": "HSE06 supercell at one k-point, with the atoms held where r²SCAN left them after a search in PBEsol, and corrected for its size", "program": "VASP 6.6.1, with our DFT code for the band gap and the permittivities, and pydefect 0.10.1 for the correction", "known_error": "Twenty donors' levels were 0.13 eV from measured ones on average, but the eight deeper than 0.1 eV were 0.3 off and the worst 1.2."}, "notes": ["Charges from +1 to −1 were calculated, in a supercell of 114 atoms whose images lie 10.9 Å apart. There, at one mean-value k-point, away from Γ, VASP relaxed twelve defect structures with PBEsol, and then, with r²SCAN, the best at each charge that the defect held. A relaxation stops, often at its first step in the second functional, once it is predicted to gain under 4 meV more in the first or 8 meV in the second, and that gain is counted. One that runs out of steps may have up to 50 meV left. The size correction (after Kumagai and Oba) uses a static permittivity of 8.8 to 12.8 by axis. Of three sites it is on the one that is lowest at a charge of +1, by 0.88 and 1.10 eV in PBEsol. Its other charges were started only there, and on another site its levels may differ. Of the eleven sites that O has, only three were calculated.", "Only the nearest neighbours are listed, so longer bonds may be left out.", "The remaining notes are on the crystal's structure and ground state.", "The gap in r²SCAN is typically 20 to 30% too narrow, by our tests."], "caution": "Some of these results are doubtful; see the notes after them.", "values": {"host_band_gap_eV": 5.19, "stable_charges": null, "transition_levels": [{"charges": "+1/-1", "above_valence_band_eV": null, "below_conduction_band_eV": null}]}, "structure": {"cell": {"a": 6.96, "b": 6.981, "c": 11.019, "alpha": 85.45, "beta": 84.47, "gamma": 77.53}, "sites": [["Ca", "2i", 0.0032, 0.0325, 0.2431], ["Ca", "2i", 0.0747, 0.4506, 0.7536], ["Ca", "2i", 0.2887, 0.7009, 0.0044], ["Ca", "2i", 0.318, 0.6743, 0.4931], ["Ca", "2i", 0.4596, 0.0947, 0.7681], ["Ge", "2i", 0.1939, 0.1828, 0.4636], ["Ge", "2i", 0.2059, 0.2142, 0.0159], ["Ge", "2i", 0.4542, 0.4263, 0.2675], ["O", "2i", 0.0107, 0.6859, 0.8946], ["O", "2i", 0.0251, 0.7118, 0.6051], ["O", "2i", 0.1319, 0.1533, 0.8766], ["O", "2i", 0.1645, 0.1579, 0.621], ["O", "2i", 0.248, 0.5779, 0.2117], ["O", "2i", 0.2834, 0.9664, 0.3873], ["O", "2i", 0.2924, 0.9941, 0.1025], ["O", "2i", 0.3658, 0.3414, 0.4237], ["O", "2i", 0.3742, 0.3612, 0.9633], ["O", "2i", 0.3991, 0.7788, 0.7956], ["O", "2i", 0.4085, 0.4274, 0.6696]], "relaxed_in": "r²SCAN", "starting_structure": "a measured one from the Crystallography Open Database"}, "ground_state": {"method": "r²SCAN", "program": "our DFT code", "energy_above_hull_meV_per_atom": 10, "magnetic_order": "none"}, "notes_on_the_results": {"notes": ["VASP then ran HSE06 on four of the defect's structures and on the perfect cell, with the atoms held. Those are the states that were stable in r²SCAN or might become so, and the hybrid hasn't tested any other charge. The valence-band top is the perfect cell's highest level, moved by r²SCAN's step from its k-point to the true top, and the gap of 5.2 eV is HSE06's by our DFT code.", "The study in r²SCAN has these doubts. At a charge of −1, but for the move of the conduction-band bottom to HSE06's, electrons are bound hardly more deeply than in the perfect crystal, if at all, and may lie on the host. So that charge isn't counted. Whether a charge more negative than +1 is stable isn't known, since that turns on an energy that this method can't give. The hybrid ran only on its structures, so a level beside a charge of −1 isn't settled here either.", "As the Fermi level rises through the gap, the defect's charge seems to go from +1 to −1. (+1/−1) isn't settled: at a charge of 0, the study in r²SCAN, with self-interaction taken out, traps its electron, and the hybrid binds it less than that study does, and by under 0.6 eV if at all, on a structure from that study. Whatever that state's energy, the charges +1 and −1 cross 4.10 eV above the valence-band top and 1.09 eV below the conduction-band bottom, so the donor level is at least that deep. The charge of −1 may not be stable at all, since the state at a charge of 0 may lie lower.", "Counting from the valence-band top, the study from r²SCAN's energies, in the same gap, has (+1/−1) at 4.04 eV. Not all of that study's levels are settled.", "At a charge of +1, it has 1 Ge at 2.62 Å, 4 Ca at 2.64 to 3.44 Å and 4 O at 2.94 to 3.16 Å, where O had 1 Ge at 1.76 Å, 3 Ca at 2.29 to 2.40 Å and 4 O at 2.72 to 3.09 Å, and lies 0.3 Å off the site, and one Ge atom has moved 1.0 Å away from the defect's site. At a charge of −1, it has 1 Ge at 2.53 Å, 3 Ca at 2.62 to 2.72 Å and 1 O at 3.06 Å, where O had 1 Ge at 1.76 Å, 3 Ca at 2.29 to 2.40 Å and 1 O at 2.87 Å, and one O atom has moved 1.0 Å away from the defect's site.", "These further numbers aren't settled. A state at a charge of 0 isn't counted, since a carrier is bound less than in r²SCAN with its self-interaction taken out. If it is counted, then by HSE06's own states, at +1, 0 and −1, the metastable (+1/0) lies 0.50 eV below the conduction-band bottom.", "HSE06 often makes so wide a gap too narrow, by a few tenths of an eV or, in the widest, by over 2 eV, so levels may lie further from one edge or both than is given, and one just inside the true gap may be missed."]}, "run_times": {"this_property": ["Our DFT code, r²SCAN single point (38 atoms, 18 k-points): 9 s on 16 vCPUs (AMD EPYC).", "Our DFT code, HSE06 single point with band energies (38 atoms, 12 k-points, bands at 2 k-points): 4.3 min on 16 vCPUs (AMD EPYC).", "Our DFT code, r²SCAN single point with band energies (38 atoms, 48 k-points, bands at 4 k-points): 20 s on 16 vCPUs (AMD EPYC).", "Our DFT code, r²SCAN DFPT Γ-point phonons, permittivity and Born charges with their ground state (38 atoms, 18 k-points, further k-points of its own for the field's response): 2.5 min on 16 vCPUs (AMD EPYC).", "pydefect, finite-size charge corrections, 16 runs: 2 to 9 s each on 4 vCPUs, summing to 45 s.", "Its runs, timed or not, include those on the perfect crystal, and the semilocal search for the defect's structures."]}}